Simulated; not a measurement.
{"formula": "Li2CdSiO4", "space_group": "Pmn2_1", "property": "refractive index and optical absorption", "method": {"name": "r²SCAN by independent particles, moved to HSE06's gap, without excitons, local fields, phonons or spin–orbit coupling", "program": "dft", "known_error": "In our tests on 54 crystals with direct gaps over 1.2 eV, it missed the refractive index measured below the gap by 3% on average, while Abbe numbers were about a quarter too high, and absorption near the edge was often only half the measured."}, "notes": ["The remaining notes are on the crystal's structure and ground state.", "The gap in r²SCAN is typically 20 to 30% too narrow, by our tests."], "structure": {"cell": {"a": 6.505, "b": 5.323, "c": 5.043}, "sites": [["Li", "4b", 0.2495, 0.1703, 0], ["Cd", "2a", 0, 0.3226, 0.4962], ["Si", "2a", 0, 0.6871, 0.0071], ["O", "2a", 0, 0.3854, 0.9329], ["O", "2a", 0, 0.7112, 0.3305], ["O", "4b", 0.2024, 0.8272, 0.8831]], "relaxed_in": "r²SCAN", "starting_structure": "a calculated one from the Materials Cloud three-dimensional crystals database, as copied in the data set Massive Atomic Diversity"}, "values": {"refractive_index_at_long_wavelengths": 1.71, "electronic_permittivity": 2.92, "refractive_index_at_589_nm": 1.73, "refractive_index_at_589_nm_by_polarisation": {"along a": 1.74, "along b": 1.71, "along c": 1.74}, "birefringence_at_long_wavelengths": 0.026, "birefringence_at_589_nm": 0.028, "abbe_number": 47, "onset_of_direct_absorption_at_1_per_μm_eV": 5.31, "onset_above_band_gap_eV": 0.73, "onset_of_direct_absorption_at_10_per_μm_eV": 5.79, "direct_absorption_at_589_nm_per_μm": 0, "efficiency_of_an_ideal_solar_cell_0.5_μm_thick_by_direct_absorption_percent": 0.0}, "ground_state": {"method": "r²SCAN", "program": "dft", "energy_above_hull_meV_per_atom": 0, "magnetic_order": "none"}, "notes_on_the_results": {"notes": ["Every transition is moved up by 1.16 eV, which makes the least direct gap 4.90 eV, as in HSE06. The band gap in HSE06 is 4.58 eV, and without phonons nothing is absorbed between the two.", "The transition across r²SCAN's least direct gap, at Γ, is forbidden or nearly so: its Kane energy 2|p|²/m is under 0.01 eV. The first transition at that point whose mean Kane energy is 1 eV or more lies 0.43 eV higher.", "Direct absorption that is under 1 per μm, but can still matter in a thick piece, begins at the least direct gap of 4.90 eV.", "Some polarisation reaches 1 per μm at 5.27 eV, and at 5.36 eV all of them do, a spread of 0.09 eV. By axis, it is first reached at 5.36 eV along a, 5.27 eV along b and 5.31 eV along c.", "Up to 12 eV, the mean ε₂, smoothed, has peaks of 2.8 at 7.3 eV and 2.9 at 10.2 eV.", "The onsets share the error of HSE06's gap. In our tests on crystals other than halides to which it gave 4 to 6 eV, HSE06 missed 14 measured band gaps by 0.4 eV on average, nearly always too narrow, and 28 edges of absorption by as much, either way."]}, "run_times": {"this_property": ["HSE06 single point with band energies (16 atoms, 36 k-points, bands at 8 k-points): 24 s on 16 vCPUs (AMD EPYC).", "r²SCAN single point with independent-particle optics, 2 runs (16 atoms, 96 k-points): 16 s (1 k-point for the optics, 26 empty bands) and 3.7 min (42 empty bands) on 4 vCPUs (AMD EPYC).", "Together these used 22 vCPU-minutes."]}}